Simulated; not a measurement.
{"formula": "Ba4GaGe3", "space_group": "Pmm2", "property": "magnetic ground state among collinear orders", "method": {"name": "r²SCAN", "program": "dft", "known_error": "On metals with no moment on V to Ni or in an f shell in our tests, it told rightly whether a magnet has a net moment or is an antiferromagnet in 4 of 7, gave moments to 7 of 18 that have no magnetic order, and made weak magnets' moments several times too large. Its competing phases and elements may have used any of our builds. Put on one zero, their energies agreed within 0.13 meV per atom in nine of ten, but about one magnetic run in fifty ended in another state."}, "notes": ["The moments are spins alone, and a site's is that within a sphere whose radius is about 0.4 of its atom's shortest bond.", "A label such as Ba2 counts that element's sites, in the structure's order."], "caution": "Some of these results are doubtful; see the notes after them.", "values": {"magnetic_order": "ferromagnetic", "kind_of_order_is_decided_in_this_method": false, "net_moment_μB_per_formula_unit": 0.57, "magnetisation_T": 0.025, "site_moments_μB": {"Ba2": 0.04, "Ba4": 0.07, "Ga": 0.08}, "spin_polarisation_at_fermi_level_percent": -34, "list_of_orders": [{"order": "parallel spins", "energy_meV_per_magnetic_atom": 0}, {"order": "no moments", "energy_meV_per_magnetic_atom": 6.0}]}, "structure": {"cell": {"a": 4.342, "b": 5.049, "c": 12.304}, "sites": [["Ba", "1a", 0, 0, 0], ["Ba", "1b", 0, 0.5, 0.4893], ["Ba", "1c", 0.5, 0, 0.2679], ["Ba", "1d", 0.5, 0.5, 0.7711], ["Ga", "1a", 0, 0, 0.6917], ["Ge", "1b", 0, 0.5, 0.1958], ["Ge", "1c", 0.5, 0, 0.5674], ["Ge", "1d", 0.5, 0.5, 0.071]], "relaxed_in": "r²SCAN", "starting_structure": "a calculated one from the Alexandria database"}, "ground_state": {"method": "r²SCAN", "program": "dft", "energy_above_hull_meV_per_atom": 21}, "notes_on_the_results": {"notes": ["By their coarse meshes of k-points, the list's energies can be several meV off.", "The polarisation is averaged over about 0.1 eV, and is negative since it favours the minority spin.", "The magnetic order is undecided, since no order with opposed spins was tried. The values are for parallel spins. DFT often gives a metal weak moments that the real one lacks, so this one's may not be real.", "This is the lowest state found from two collinear starts. The list's distances and energies, per magnetic atom, are from rougher runs with fewer k-points, on the structure relaxed from parallel spins. With the two compared states relaxed and with the full k-points, the best other state lies 5.1 meV per magnetic atom higher. The atoms that count as magnetic here are half of the Ba and all of the Ga."]}}